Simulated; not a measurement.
{"series": "Quadrupole couplings: perfect cells of amorphous In–Ga–Zn oxide (In:Ga:Zn = 3:2:1)", "what_changes": "the cell, or the atom", "about": "These values are gathered from the members' own records, and the series may have further members that aren't given here. A pair of members is compared in the methods that have both. The methods disagree on it if two put it in opposite orders, each by more than any stated margin, and it's otherwise too close to tell if one is within that margin. Signs are counted likewise. A percentage is null where the mean size is within the margin. Agreement between methods doesn't show that they're right.", "quantities": [{"quantity": "the mean size of ¹¹⁵In's C_Q over a cell's atoms, in MHz", "methods_and_checks": ["Plane-wave PAW DFT in VASP 6.6.1, with the potentials In_d, Ga_d_GW, Zn, O and H, at 450 eV, in a periodic amorphous cell of about 72 metal atoms, made self-consistent at the one k-point (¼, ¼, ¼). Each run begins with a rough one in PBEsol, which in a charged cell gives a BRMIX warning, as it starts from neutral atoms. Every run is a single point at a structure that r²SCAN relaxed in our DFT code, in a cell that a learned potential had quenched. r²SCAN and LAK are meta-GGAs, and HSE06 is a screened hybrid. A quadrupole coupling, as NMR sees it, is C_Q = eQV_zz/h, where V_zz is the largest principal value in size of the electric field gradient at the nucleus, with the atoms at rest and no spin. η is that tensor's asymmetry, from 0 to 1, and near 1 the sign of C_Q means little. Q is 2.85783 for ²H, −25.58 for ¹⁷O, 772 for ¹¹⁵In, 107 for ⁷¹Ga and 122 for ⁶⁷Zn, in mb (Pyykkö, Mol. Phys. 116, 1328, 2018), the last good to 8%. The cores are frozen, so their polarisation is left out. Semicore r²SCAN frees the s and p shells under the metals' d shells, with their _sv_GW potentials at 520 eV. In, Ga and Zn count as bonded to O within 2.65, 2.35 and 2.5 Å, and to H within 2.45, 2.2 and 2.25, and H to O within 1.3. Against PySCF's r²SCAN with all electrons in 11 small molecules, the gradients at In, Ga and Zn were on average 10 to 12% too small with the usual potentials, and 2 to 4% with semicore ones, which free the next s and p shells. With either they were about 4% too small at O, and 3% too large at H. In four cells of amorphous InGaZnO₄, semicore potentials raised In's by 10%, Ga's by 9% and Zn's by 4%. No value here is corrected for that. In five defects' cells with the usual potentials, a cutoff of 600 eV or four k-points moved an element's in r²SCAN by under 1% on average. No larger cell was tried, and no second code has repeated a film. Against seven measured couplings of Zn, Ga and O in crystalline oxides and hydroxides, r²SCAN's median miss was 20%, which misses our bar of 15%, LAK's 20% and HSE06's 18%. r²SCAN's were 20 to 26% too small at three Ga, 43% at the one Zn, and up to 17% too large at three O. With semicore potentials, which we tried afterwards, its median miss was 18%. We found none at In or H, or in a film."], "members": [{"member": "cell 1", "r²SCAN": 208.0, "LAK": 206.0, "HSE06": 219.0, "semicore r²SCAN": 225.0}, {"member": "cell 2", "r²SCAN": 213.0, "LAK": 211.0, "HSE06": 224.0, "semicore r²SCAN": 231.0}, {"member": "cell 3", "r²SCAN": 188.0, "LAK": 187.0, "HSE06": 198.0, "semicore r²SCAN": 208.0}, {"member": "cell 4", "r²SCAN": 210.0, "LAK": 208.0, "HSE06": 221.0, "semicore r²SCAN": 225.0}, {"member": "cell 5", "r²SCAN": 220.0, "LAK": 218.0, "HSE06": 231.0, "semicore r²SCAN": 236.0}, {"member": "cell 6", "r²SCAN": 188.0, "LAK": 186.0, "HSE06": 198.0, "semicore r²SCAN": 206.0}, {"member": "cell 7", "r²SCAN": 195.0, "LAK": 193.0, "HSE06": 206.0, "semicore r²SCAN": 214.0}, {"member": "cell 8", "r²SCAN": 221.0, "LAK": 219.0, "HSE06": 232.0, "semicore r²SCAN": 240.0}], "agreement": {"margin": 2.0, "all methods": {"on_each_member's_sign": {"agree": 8, "disagree": 0}, "on_each_pair's_order": {"agree": 25, "disagree": 0, "too_close_to_tell": 3}}, "LAK against r²SCAN": {"on_each_member's_sign": {"agree": 8, "disagree": 0}, "on_each_pair's_order": {"agree": 25, "disagree": 0, "too_close_to_tell": 3}, "mean_difference": -1.88, "mean_absolute_difference_as_percent_of_the_mean_size": 0.9, "mean_absolute_difference_in_changes_between_members_as_percent_of_their_mean_size": 1.6}, "HSE06 against r²SCAN": {"on_each_member's_sign": {"agree": 8, "disagree": 0}, "on_each_pair's_order": {"agree": 25, "disagree": 0, "too_close_to_tell": 3}, "mean_difference": 10.8, "mean_absolute_difference_as_percent_of_the_mean_size": 5.2, "mean_absolute_difference_in_changes_between_members_as_percent_of_their_mean_size": 2.7}, "semicore r²SCAN against r²SCAN": {"on_each_member's_sign": {"agree": 8, "disagree": 0}, "on_each_pair's_order": {"agree": 25, "disagree": 0, "too_close_to_tell": 3}, "mean_difference": 17.8, "mean_absolute_difference_as_percent_of_the_mean_size": 8.6, "mean_absolute_difference_in_changes_between_members_as_percent_of_their_mean_size": 12.5}}}, {"quantity": "the mean size of ⁷¹Ga's C_Q over a cell's atoms, in MHz", "methods_and_checks": ["Plane-wave PAW DFT in VASP 6.6.1, with the potentials In_d, Ga_d_GW, Zn, O and H, at 450 eV, in a periodic amorphous cell of about 72 metal atoms, made self-consistent at the one k-point (¼, ¼, ¼). Each run begins with a rough one in PBEsol, which in a charged cell gives a BRMIX warning, as it starts from neutral atoms. Every run is a single point at a structure that r²SCAN relaxed in our DFT code, in a cell that a learned potential had quenched. r²SCAN and LAK are meta-GGAs, and HSE06 is a screened hybrid. A quadrupole coupling, as NMR sees it, is C_Q = eQV_zz/h, where V_zz is the largest principal value in size of the electric field gradient at the nucleus, with the atoms at rest and no spin. η is that tensor's asymmetry, from 0 to 1, and near 1 the sign of C_Q means little. Q is 2.85783 for ²H, −25.58 for ¹⁷O, 772 for ¹¹⁵In, 107 for ⁷¹Ga and 122 for ⁶⁷Zn, in mb (Pyykkö, Mol. Phys. 116, 1328, 2018), the last good to 8%. The cores are frozen, so their polarisation is left out. Semicore r²SCAN frees the s and p shells under the metals' d shells, with their _sv_GW potentials at 520 eV. In, Ga and Zn count as bonded to O within 2.65, 2.35 and 2.5 Å, and to H within 2.45, 2.2 and 2.25, and H to O within 1.3. Against PySCF's r²SCAN with all electrons in 11 small molecules, the gradients at In, Ga and Zn were on average 10 to 12% too small with the usual potentials, and 2 to 4% with semicore ones, which free the next s and p shells. With either they were about 4% too small at O, and 3% too large at H. In four cells of amorphous InGaZnO₄, semicore potentials raised In's by 10%, Ga's by 9% and Zn's by 4%. No value here is corrected for that. In five defects' cells with the usual potentials, a cutoff of 600 eV or four k-points moved an element's in r²SCAN by under 1% on average. No larger cell was tried, and no second code has repeated a film. Against seven measured couplings of Zn, Ga and O in crystalline oxides and hydroxides, r²SCAN's median miss was 20%, which misses our bar of 15%, LAK's 20% and HSE06's 18%. r²SCAN's were 20 to 26% too small at three Ga, 43% at the one Zn, and up to 17% too large at three O. With semicore potentials, which we tried afterwards, its median miss was 18%. We found none at In or H, or in a film."], "members": [{"member": "cell 1", "r²SCAN": 16.9, "LAK": 17.0, "HSE06": 17.5, "semicore r²SCAN": 18.3}, {"member": "cell 2", "r²SCAN": 17.0, "LAK": 17.1, "HSE06": 17.7, "semicore r²SCAN": 18.6}, {"member": "cell 3", "r²SCAN": 16.4, "LAK": 16.5, "HSE06": 17.0, "semicore r²SCAN": 18.0}, {"member": "cell 4", "r²SCAN": 17.9, "LAK": 18.0, "HSE06": 18.5, "semicore r²SCAN": 19.4}, {"member": "cell 5", "r²SCAN": 14.4, "LAK": 14.5, "HSE06": 15.0, "semicore r²SCAN": 15.7}, {"member": "cell 6", "r²SCAN": 15.9, "LAK": 16.0, "HSE06": 16.6, "semicore r²SCAN": 17.4}, {"member": "cell 7", "r²SCAN": 16.0, "LAK": 16.0, "HSE06": 16.6, "semicore r²SCAN": 17.5}, {"member": "cell 8", "r²SCAN": 14.6, "LAK": 14.6, "HSE06": 15.1, "semicore r²SCAN": 16.0}], "agreement": {"margin": 0.2, "all methods": {"on_each_member's_sign": {"agree": 8, "disagree": 0}, "on_each_pair's_order": {"agree": 25, "disagree": 0, "too_close_to_tell": 3}}, "LAK against r²SCAN": {"on_each_member's_sign": {"agree": 8, "disagree": 0}, "on_each_pair's_order": {"agree": 25, "disagree": 0, "too_close_to_tell": 3}, "mean_difference": 0.075, "mean_absolute_difference_as_percent_of_the_mean_size": 0.5, "mean_absolute_difference_in_changes_between_members_as_percent_of_their_mean_size": 3.0}, "HSE06 against r²SCAN": {"on_each_member's_sign": {"agree": 8, "disagree": 0}, "on_each_pair's_order": {"agree": 25, "disagree": 0, "too_close_to_tell": 3}, "mean_difference": 0.613, "mean_absolute_difference_as_percent_of_the_mean_size": 3.8, "mean_absolute_difference_in_changes_between_members_as_percent_of_their_mean_size": 4.8}, "semicore r²SCAN against r²SCAN": {"on_each_member's_sign": {"agree": 8, "disagree": 0}, "on_each_pair's_order": {"agree": 25, "disagree": 0, "too_close_to_tell": 3}, "mean_difference": 1.48, "mean_absolute_difference_as_percent_of_the_mean_size": 9.1, "mean_absolute_difference_in_changes_between_members_as_percent_of_their_mean_size": 8.5}}}, {"quantity": "the mean size of ⁶⁷Zn's C_Q over a cell's atoms, in MHz", "methods_and_checks": ["Plane-wave PAW DFT in VASP 6.6.1, with the potentials In_d, Ga_d_GW, Zn, O and H, at 450 eV, in a periodic amorphous cell of about 72 metal atoms, made self-consistent at the one k-point (¼, ¼, ¼). Each run begins with a rough one in PBEsol, which in a charged cell gives a BRMIX warning, as it starts from neutral atoms. Every run is a single point at a structure that r²SCAN relaxed in our DFT code, in a cell that a learned potential had quenched. r²SCAN and LAK are meta-GGAs, and HSE06 is a screened hybrid. A quadrupole coupling, as NMR sees it, is C_Q = eQV_zz/h, where V_zz is the largest principal value in size of the electric field gradient at the nucleus, with the atoms at rest and no spin. η is that tensor's asymmetry, from 0 to 1, and near 1 the sign of C_Q means little. Q is 2.85783 for ²H, −25.58 for ¹⁷O, 772 for ¹¹⁵In, 107 for ⁷¹Ga and 122 for ⁶⁷Zn, in mb (Pyykkö, Mol. Phys. 116, 1328, 2018), the last good to 8%. The cores are frozen, so their polarisation is left out. Semicore r²SCAN frees the s and p shells under the metals' d shells, with their _sv_GW potentials at 520 eV. In, Ga and Zn count as bonded to O within 2.65, 2.35 and 2.5 Å, and to H within 2.45, 2.2 and 2.25, and H to O within 1.3. Against PySCF's r²SCAN with all electrons in 11 small molecules, the gradients at In, Ga and Zn were on average 10 to 12% too small with the usual potentials, and 2 to 4% with semicore ones, which free the next s and p shells. With either they were about 4% too small at O, and 3% too large at H. In four cells of amorphous InGaZnO₄, semicore potentials raised In's by 10%, Ga's by 9% and Zn's by 4%. No value here is corrected for that. In five defects' cells with the usual potentials, a cutoff of 600 eV or four k-points moved an element's in r²SCAN by under 1% on average. No larger cell was tried, and no second code has repeated a film. Against seven measured couplings of Zn, Ga and O in crystalline oxides and hydroxides, r²SCAN's median miss was 20%, which misses our bar of 15%, LAK's 20% and HSE06's 18%. r²SCAN's were 20 to 26% too small at three Ga, 43% at the one Zn, and up to 17% too large at three O. With semicore potentials, which we tried afterwards, its median miss was 18%. We found none at In or H, or in a film."], "members": [{"member": "cell 1", "r²SCAN": 21.3, "LAK": 21.7, "HSE06": 21.8, "semicore r²SCAN": 21.9}, {"member": "cell 2", "r²SCAN": 21.7, "LAK": 22.1, "HSE06": 22.2, "semicore r²SCAN": 22.5}, {"member": "cell 3", "r²SCAN": 21.2, "LAK": 21.6, "HSE06": 21.7, "semicore r²SCAN": 22.1}, {"member": "cell 4", "r²SCAN": 20.5, "LAK": 20.8, "HSE06": 21.0, "semicore r²SCAN": 21.3}, {"member": "cell 5", "r²SCAN": 20.1, "LAK": 20.5, "HSE06": 20.5, "semicore r²SCAN": 20.9}, {"member": "cell 6", "r²SCAN": 20.8, "LAK": 21.1, "HSE06": 21.2, "semicore r²SCAN": 21.5}, {"member": "cell 7", "r²SCAN": 21.2, "LAK": 21.6, "HSE06": 21.6, "semicore r²SCAN": 21.9}, {"member": "cell 8", "r²SCAN": 20.1, "LAK": 20.4, "HSE06": 20.8, "semicore r²SCAN": 20.8}], "agreement": {"margin": 0.2, "all methods": {"on_each_member's_sign": {"agree": 8, "disagree": 0}, "on_each_pair's_order": {"agree": 22, "disagree": 0, "too_close_to_tell": 6}}, "LAK against r²SCAN": {"on_each_member's_sign": {"agree": 8, "disagree": 0}, "on_each_pair's_order": {"agree": 24, "disagree": 0, "too_close_to_tell": 4}, "mean_difference": 0.363, "mean_absolute_difference_as_percent_of_the_mean_size": 1.7, "mean_absolute_difference_in_changes_between_members_as_percent_of_their_mean_size": 7.6}, "HSE06 against r²SCAN": {"on_each_member's_sign": {"agree": 8, "disagree": 0}, "on_each_pair's_order": {"agree": 22, "disagree": 0, "too_close_to_tell": 6}, "mean_difference": 0.487, "mean_absolute_difference_as_percent_of_the_mean_size": 2.3, "mean_absolute_difference_in_changes_between_members_as_percent_of_their_mean_size": 14.7}, "semicore r²SCAN against r²SCAN": {"on_each_member's_sign": {"agree": 8, "disagree": 0}, "on_each_pair's_order": {"agree": 23, "disagree": 0, "too_close_to_tell": 5}, "mean_difference": 0.75, "mean_absolute_difference_as_percent_of_the_mean_size": 3.6, "mean_absolute_difference_in_changes_between_members_as_percent_of_their_mean_size": 15.2}}}, {"quantity": "the mean size of ¹⁷O's C_Q over a cell's atoms, in MHz", "methods_and_checks": ["Plane-wave PAW DFT in VASP 6.6.1, with the potentials In_d, Ga_d_GW, Zn, O and H, at 450 eV, in a periodic amorphous cell of about 72 metal atoms, made self-consistent at the one k-point (¼, ¼, ¼). Each run begins with a rough one in PBEsol, which in a charged cell gives a BRMIX warning, as it starts from neutral atoms. Every run is a single point at a structure that r²SCAN relaxed in our DFT code, in a cell that a learned potential had quenched. r²SCAN and LAK are meta-GGAs, and HSE06 is a screened hybrid. A quadrupole coupling, as NMR sees it, is C_Q = eQV_zz/h, where V_zz is the largest principal value in size of the electric field gradient at the nucleus, with the atoms at rest and no spin. η is that tensor's asymmetry, from 0 to 1, and near 1 the sign of C_Q means little. Q is 2.85783 for ²H, −25.58 for ¹⁷O, 772 for ¹¹⁵In, 107 for ⁷¹Ga and 122 for ⁶⁷Zn, in mb (Pyykkö, Mol. Phys. 116, 1328, 2018), the last good to 8%. The cores are frozen, so their polarisation is left out. Semicore r²SCAN frees the s and p shells under the metals' d shells, with their _sv_GW potentials at 520 eV. In, Ga and Zn count as bonded to O within 2.65, 2.35 and 2.5 Å, and to H within 2.45, 2.2 and 2.25, and H to O within 1.3. Against PySCF's r²SCAN with all electrons in 11 small molecules, the gradients at In, Ga and Zn were on average 10 to 12% too small with the usual potentials, and 2 to 4% with semicore ones, which free the next s and p shells. With either they were about 4% too small at O, and 3% too large at H. In four cells of amorphous InGaZnO₄, semicore potentials raised In's by 10%, Ga's by 9% and Zn's by 4%. No value here is corrected for that. In five defects' cells with the usual potentials, a cutoff of 600 eV or four k-points moved an element's in r²SCAN by under 1% on average. No larger cell was tried, and no second code has repeated a film. Against seven measured couplings of Zn, Ga and O in crystalline oxides and hydroxides, r²SCAN's median miss was 20%, which misses our bar of 15%, LAK's 20% and HSE06's 18%. r²SCAN's were 20 to 26% too small at three Ga, 43% at the one Zn, and up to 17% too large at three O. With semicore potentials, which we tried afterwards, its median miss was 18%. We found none at In or H, or in a film."], "members": [{"member": "cell 1", "r²SCAN": 3.69, "LAK": 3.45, "HSE06": 3.86, "semicore r²SCAN": 3.69}, {"member": "cell 2", "r²SCAN": 3.79, "LAK": 3.55, "HSE06": 3.96, "semicore r²SCAN": 3.79}, {"member": "cell 3", "r²SCAN": 3.64, "LAK": 3.42, "HSE06": 3.79, "semicore r²SCAN": 3.64}, {"member": "cell 4", "r²SCAN": 3.73, "LAK": 3.5, "HSE06": 3.89, "semicore r²SCAN": 3.73}, {"member": "cell 5", "r²SCAN": 3.61, "LAK": 3.38, "HSE06": 3.78, "semicore r²SCAN": 3.62}, {"member": "cell 6", "r²SCAN": 3.93, "LAK": 3.67, "HSE06": 4.1, "semicore r²SCAN": 3.93}, {"member": "cell 7", "r²SCAN": 3.71, "LAK": 3.47, "HSE06": 3.88, "semicore r²SCAN": 3.71}, {"member": "cell 8", "r²SCAN": 3.71, "LAK": 3.47, "HSE06": 3.89, "semicore r²SCAN": 3.71}], "agreement": {"margin": 0.02, "all methods": {"on_each_member's_sign": {"agree": 8, "disagree": 0}, "on_each_pair's_order": {"agree": 22, "disagree": 0, "too_close_to_tell": 6}}, "LAK against r²SCAN": {"on_each_member's_sign": {"agree": 8, "disagree": 0}, "on_each_pair's_order": {"agree": 23, "disagree": 0, "too_close_to_tell": 5}, "mean_difference": -0.237, "mean_absolute_difference_as_percent_of_the_mean_size": 6.4, "mean_absolute_difference_in_changes_between_members_as_percent_of_their_mean_size": 11.6}, "HSE06 against r²SCAN": {"on_each_member's_sign": {"agree": 8, "disagree": 0}, "on_each_pair's_order": {"agree": 22, "disagree": 0, "too_close_to_tell": 6}, "mean_difference": 0.167, "mean_absolute_difference_as_percent_of_the_mean_size": 4.5, "mean_absolute_difference_in_changes_between_members_as_percent_of_their_mean_size": 8.4}, "semicore r²SCAN against r²SCAN": {"on_each_member's_sign": {"agree": 8, "disagree": 0}, "on_each_pair's_order": {"agree": 22, "disagree": 0, "too_close_to_tell": 6}, "mean_difference": 0.00125, "mean_absolute_difference_as_percent_of_the_mean_size": 0.0, "mean_absolute_difference_in_changes_between_members_as_percent_of_their_mean_size": 2.3}}}]}